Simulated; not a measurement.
{"material": "amorphous SiO₂/largely crystalline HfO₂ with an oxide layer of 75% Ga and 25% C", "family": "dipole layers between amorphous silica and largely crystalline hafnia", "design": {"dopant": "C", "codopant": "Ga", "share": 75}, "added_cations_1e14_per_cm2": {"C": 1.81, "Ga": 5.44}, "method": "Learned potentials made this structure. NEP89 quenched the two films, and PET-MAD relaxed them, and then, with every mass set to 25 u, melted the middle of the stack at 5000 K, held it at 3200 K for 4.5 ps, cooled it to 1400 K in 9 ps and then to 100 K, and relaxed it. r²SCAN at 500 eV (PAW, Γ point, dipole correction) then relaxed it for up to 12 steps, towards 0.12 eV/Å. Atoms tagged 0 stayed where the potentials put them, and those tagged 2 moved as one body. The undoped stacks' and crystalline oxides' values were calculated beforehand in the DFT code, with the same PAW files. A threshold shift is the vacuum step of a blank, which is the same stack with a layer of HfO₂, less this stack's. In trials with C alone, no chain of bonds joined the silica to the hafnia in 12 of 16 cells. The shift of such a cell is that of two separate faces with the oxide between them, and not of a bonded gate stack. About half of the carbon was free CO₂.", "check_against_measurements": "This method missed its check: for six elements, differences between mean shifts were 0.32 V off, where 0.25 was allowed and predicting no change gives 0.44. That supports a large change's direction, and not its size. The other quantities are unchecked. No measured shift was compared for C. No measured shift was compared for Ga.", "limits": "There is no silicon channel, gate metal or fixed charge, and the layer was put at the interface by hand. The potentials have no explicit long-range electrostatics. PET-MAD's energies favour large dipoles more than r²SCAN's do, so it probably exaggerates differences between layers. The slab's free faces can set its gap. The melt's height is fixed by an assumed volume for each oxide, which the added thickness mostly repeats.", "note": "This is one small glass. Its step scatters from glass to glass by 0.6 to 1.2 V, depending on the layer, so only the mean of many is a prediction. A state's shares are as the DFT code divides it among the atoms, and another division would give other shares.", "zero_of_the_shifts": "The blank only adds HfO₂ to HfO₂, which should shift nothing, yet its vacuum step lies 0.26 ± 0.05 V from that of the stack with no layer, for an unknown cause. So the zero of these shifts is unsure by about that much, and those from the blank were mostly more negative than the measured ones.", "threshold_shift_of_all_cells_V": {"mean": 0.051, "standard_error": 0.082, "cells": 126, "mean_from_the_stack_with_no_layer": 0.314}, "r2SCAN": {"vacuum_step_hafnia_less_silica_eV": -0.935, "slab_gap_eV": 3.937, "highest_filled_state_shares": {"O": 0.95, "Si": 0.0, "Hf": 0.04, "Ga": 0.01, "C": 0.0}, "lowest_empty_state_shares": {"O": 0.39, "Si": 0.0, "Hf": 0.61, "Ga": 0.0, "C": 0.0}, "threshold_shift_V": -0.74, "largest_force_left_eV_per_angstrom": 0.404, "dopants": {"C": {"effective_coordination_number": 2.41, "oxygen_bond_angstrom": 1.222, "share_of_its_oxygens_on_Si": 0.0, "share_of_its_oxygens_on_Hf": 0.4}, "Ga": {"effective_coordination_number": 4.48, "oxygen_bond_angstrom": 1.891, "share_of_its_oxygens_on_Si": 0.2, "share_of_its_oxygens_on_Hf": 0.76}}, "Si_O_Si_bridges": 44, "oxygens_on_one_Si": 7, "O_O_bonds": 0}, "structure_from_the_learned_potentials": {"cell_angstrom": [10.5, 10.5, 29.0], "elements": "O O O Si O O O Si Si Si O O O O Si O O O O O O O O O O Si Si O O O Si Si O Si O O Si O O O Si Si Si O Si O O Si O O O O O O O O Si O Si O O Si Si O Si O Si Si O Si O O O Hf O O Hf O O Hf O O O Hf O O Hf Hf Hf O O Hf Hf O O O Hf Hf O O O O O O O Hf O Hf Hf Hf O O O O O O O Hf O O Hf O O Hf O Hf O O O Hf Hf O Hf O O O O O O O O Hf Hf O Ga O O O Ga Ga C O C O O Ga O O O O O O Ga Ga O", "tags": "100111011010110110000010100110101110001000001010011100100010110000110111221221111112122221112211212222122111121212221111221121111111212112222121111111111111111111111", "positions_angstrom": [[8.098, 1.664, 14.968], [8.244, 7.063, 5.145], [1.873, 1.411, 6.964], [1.806, 3.436, 11.499], [0.873, 2.713, 15.575], [2.652, 6.08, 9.962], [1.326, 9.439, 7.233], [7.284, 6.254, 10.731], [9.846, 2.853, 9.574], [7.905, 9.722, 8.44], [7.197, 2.571, 12.57], [9.821, 8.393, 6.423], [9.455, 9.923, 11.66], [1.79, 2.598, 12.926], [4.308, 3.884, 6.353], [4.116, 8.844, 11.63], [5.794, 3.218, 10.182], [9.495, 9.501, 8.77], [7.973, 9.884, 5.229], [5.726, 4.216, 5.63], [7.394, 2.097, 5.497], [3.8, 10.243, 7.458], [7.928, 4.274, 14.515], [7.485, 3.846, 7.546], [7.329, 5.952, 9.147], [7.238, 3.66, 5.933], [0.405, 1.994, 6.713], [0.651, 2.787, 10.53], [4.339, 3.409, 14.266], [1.698, 5.361, 7.7], [4.909, 7.561, 12.269], [2.68, 9.256, 8.081], [3.229, 3.518, 10.651], [2.55, 9.136, 11.253], [8.397, 2.426, 10.245], [7.784, 0.582, 7.559], [1.443, 4.853, 6.169], [3.001, 4.612, 5.659], [3.617, 1.253, 14.715], [8.394, 4.509, 5.155], [8.338, 4.94, 8.404], [3.43, 1.327, 7.353], [1.965, 6.646, 8.639], [0.536, 7.417, 8.696], [8.561, 8.964, 10.859], [4.382, 4.26, 7.957], [9.543, 4.424, 9.326], [0.031, 8.687, 7.826], [7.431, 8.528, 7.401], [1.845, 10.209, 12.191], [2.433, 9.565, 9.671], [5.925, 6.98, 11.131], [0.649, 3.451, 6.076], [0.347, 5.81, 5.366], [7.351, 9.584, 9.957], [4.195, 2.248, 6.266], [9.213, 5.822, 5.681], [9.158, 5.789, 7.308], [7.196, 3.225, 11.085], [9.852, 1.128, 5.833], [3.772, 6.385, 12.421], [0.567, 2.29, 14.018], [8.248, 0.815, 6.005], [3.086, 7.684, 8.02], [8.273, 8.459, 5.986], [10.147, 2.132, 8.108], [2.397, 6.276, 11.557], [4.321, 3.314, 9.409], [3.798, 1.894, 8.826], [8.22, 2.844, 13.87], [1.702, 7.746, 11.569], [8.473, 7.391, 11.043], [9.094, 1.07, 21.58], [5.17, 9.906, 22.28], [4.822, 6.26, 19.823], [3.897, 2.764, 23.478], [5.37, 6.227, 21.968], [10.326, 10.339, 19.607], [9.488, 7.962, 21.124], [3.126, 4.331, 19.488], [7.916, 6.7, 15.83], [6.976, 0.794, 18.003], [2.32, 9.661, 19.76], [2.79, 7.789, 23.224], [7.58, 2.837, 19.334], [1.002, 4.44, 21.785], [5.264, 2.694, 21.938], [7.724, 1.027, 23.116], [0.332, 6.436, 21.768], [4.847, 9.653, 19.685], [4.517, 4.317, 18.102], [8.665, 1.085, 19.196], [2.55, 4.443, 23.087], [3.351, 9.744, 23.673], [8.936, 3.951, 21.371], [7.127, 7.033, 20.977], [10.432, 2.638, 22.045], [3.432, 0.856, 19.358], [5.969, 8.175, 22.769], [6.818, 6.014, 23.465], [3.756, 4.347, 21.442], [6.284, 4.412, 21.561], [2.09, 6.235, 20.082], [8.684, 9.548, 23.078], [1.096, 8.384, 22.315], [0.562, 6.208, 18.031], [2.214, 2.46, 19.192], [6.471, 8.182, 15.42], [5.806, 5.931, 18.006], [7.945, 7.648, 22.639], [2.325, 0.241, 17.395], [9.093, 2.697, 23.597], [9.767, 2.956, 13.313], [1.419, 2.773, 23.65], [1.52, 6.198, 23.529], [1.074, 0.781, 22.109], [8.091, 9.351, 15.465], [8.333, 7.507, 19.376], [5.145, 6.529, 15.975], [4.821, 2.474, 19.859], [10.181, 9.877, 21.516], [3.824, 7.817, 21.566], [1.743, 7.831, 18.108], [0.57, 2.86, 17.626], [6.108, 0.084, 23.855], [5.966, 2.68, 18.137], [10.138, 2.671, 19.549], [1.707, 4.559, 17.977], [6.703, 7.964, 17.978], [3.284, 7.832, 19.539], [9.695, 7.839, 15.558], [7.612, 5.661, 18.851], [7.856, 4.34, 22.963], [5.784, 7.957, 13.562], [6.387, 0.966, 21.551], [9.932, 5.904, 19.772], [6.67, 4.214, 17.001], [6.618, 2.779, 23.446], [9.248, 6.073, 22.975], [3.774, 0.968, 21.602], [3.975, 6.055, 23.487], [0.787, 9.56, 18.022], [2.649, 1.163, 23.248], [4.492, 1.378, 17.589], [8.229, 4.848, 16.183], [4.068, 7.229, 17.682], [3.012, 7.262, 15.661], [9.548, 4.273, 17.501], [9.251, 0.395, 15.637], [6.366, 9.665, 18.665], [3.969, 2.352, 14.483], [10.243, 8.214, 13.752], [3.955, 7.043, 16.358], [0.179, 6.239, 16.12], [9.719, 7.963, 17.972], [0.291, 9.732, 12.997], [5.08, 9.436, 16.082], [9.743, 1.157, 17.405], [7.899, 9.611, 19.754], [7.539, 4.81, 11.399], [0.125, 0.695, 14.151], [1.523, 4.982, 11.974], [8.836, 4.261, 19.482], [3.855, 0.132, 16.43], [0.108, 9.564, 16.144]]}, "structure_after_r2SCAN": {"cell_angstrom": [10.5, 10.5, 29.0], "elements": "O O O Si O O O Si Si Si O O O O Si O O O O O O O O O O Si Si O O O Si Si O Si O O Si O O O Si Si Si O Si O O Si O O O O O O O O Si O Si O O Si Si O Si O Si Si O Si O O O Hf O O Hf O O Hf O O O Hf O O Hf Hf Hf O O Hf Hf O O O Hf Hf O O O O O O O Hf O Hf Hf Hf O O O O O O O Hf O O Hf O O Hf O Hf O O O Hf Hf O Hf O O O O O O O O Hf Hf O Ga O O O Ga Ga C O C O O Ga O O O O O O Ga Ga O", "tags": "100111011010110110000010100110101110001000001010011100100010110000110111221221111112122221112211212222122111121212221111221121111111212112222121111111111111111111111", "positions_angstrom": [[7.91, 1.708, 14.795], [8.244, 7.063, 5.145], [1.873, 1.411, 6.964], [1.738, 3.447, 11.45], [0.575, 2.756, 15.425], [2.651, 6.079, 9.958], [1.326, 9.439, 7.233], [7.177, 6.212, 10.706], [9.813, 2.843, 9.55], [7.905, 9.722, 8.44], [7.043, 2.482, 12.414], [9.821, 8.393, 6.423], [9.298, 9.976, 11.634], [1.664, 2.622, 12.872], [4.308, 3.884, 6.353], [4.024, 8.809, 11.49], [5.747, 3.226, 10.099], [9.495, 9.501, 8.77], [7.973, 9.884, 5.229], [5.726, 4.216, 5.63], [7.394, 2.097, 5.497], [3.8, 10.243, 7.458], [7.702, 4.301, 14.247], [7.485, 3.846, 7.546], [7.33, 5.975, 9.12], [7.238, 3.66, 5.933], [0.405, 1.994, 6.713], [0.62, 2.756, 10.486], [4.358, 3.021, 13.951], [1.698, 5.361, 7.7], [4.787, 7.534, 12.162], [2.68, 9.256, 8.081], [3.178, 3.526, 10.63], [2.457, 9.135, 11.193], [8.348, 2.407, 10.159], [7.784, 0.582, 7.559], [1.443, 4.853, 6.169], [3.001, 4.612, 5.659], [3.446, 0.908, 14.321], [8.394, 4.509, 5.155], [8.338, 4.94, 8.404], [3.43, 1.327, 7.353], [1.965, 6.646, 8.639], [0.536, 7.417, 8.696], [8.377, 8.959, 10.946], [4.382, 4.26, 7.957], [9.533, 4.422, 9.332], [0.031, 8.687, 7.826], [7.431, 8.528, 7.401], [1.769, 10.204, 12.145], [2.36, 9.61, 9.635], [5.752, 6.834, 11.047], [0.649, 3.451, 6.076], [0.347, 5.81, 5.366], [7.27, 9.562, 9.921], [4.195, 2.248, 6.266], [9.213, 5.822, 5.681], [9.158, 5.789, 7.308], [7.132, 3.192, 10.978], [9.852, 1.128, 5.833], [3.63, 6.409, 12.442], [0.371, 2.321, 13.874], [8.248, 0.815, 6.005], [3.086, 7.684, 8.02], [8.273, 8.459, 5.986], [10.147, 2.132, 8.108], [2.291, 6.287, 11.53], [4.273, 3.328, 9.391], [3.798, 1.894, 8.826], [8.045, 2.853, 13.684], [1.593, 7.752, 11.477], [8.279, 7.393, 11.134], [8.502, 1.141, 21.262], [4.578, 9.977, 21.963], [4.189, 6.246, 19.449], [3.304, 2.835, 23.16], [4.777, 6.298, 21.65], [9.729, 10.368, 19.317], [8.875, 8.05, 20.809], [2.687, 4.374, 19.146], [7.629, 6.706, 15.513], [6.517, 0.94, 17.572], [1.752, 9.747, 19.513], [2.197, 7.86, 22.907], [7.023, 2.897, 19.003], [0.41, 4.511, 21.467], [4.671, 2.765, 21.62], [7.131, 1.098, 22.798], [-0.26, 6.507, 21.45], [4.289, 9.695, 19.146], [3.988, 4.364, 17.681], [8.107, 1.132, 18.86], [1.957, 4.514, 22.77], [2.758, 9.815, 23.355], [8.331, 4.012, 21.061], [6.518, 7.127, 20.64], [9.839, 2.709, 21.727], [2.936, 0.892, 18.998], [5.377, 8.246, 22.452], [6.226, 6.085, 23.148], [3.164, 4.418, 21.124], [5.692, 4.483, 21.243], [1.473, 6.364, 19.766], [8.091, 9.619, 22.76], [0.503, 8.456, 21.997], [0.11, 6.29, 17.902], [1.682, 2.462, 18.821], [6.294, 8.225, 15.264], [5.258, 5.967, 17.646], [7.352, 7.72, 22.322], [1.968, 0.123, 17.142], [8.5, 2.768, 23.28], [9.59, 2.973, 13.119], [0.826, 2.844, 23.332], [0.928, 6.269, 23.211], [0.481, 0.852, 21.792], [7.862, 9.384, 15.172], [7.76, 7.574, 19.049], [4.654, 6.737, 15.606], [4.241, 2.589, 19.501], [9.589, 9.948, 21.199], [3.231, 7.888, 21.249], [1.294, 7.912, 17.785], [0.121, 2.913, 17.431], [5.515, 0.155, 23.538], [5.443, 2.744, 17.764], [9.59, 2.718, 19.295], [1.21, 4.622, 17.769], [6.274, 7.935, 17.55], [2.751, 7.953, 19.217], [9.459, 7.794, 15.271], [7.029, 5.704, 18.547], [7.264, 4.411, 22.645], [5.697, 8.043, 13.373], [5.794, 1.036, 21.234], [9.33, 5.962, 19.517], [6.156, 4.293, 16.613], [6.025, 2.85, 23.128], [8.656, 6.144, 22.658], [3.181, 1.038, 21.284], [3.382, 6.126, 23.169], [0.29, 9.622, 17.784], [2.057, 1.234, 22.931], [3.98, 1.458, 17.201], [7.797, 4.856, 15.942], [3.633, 7.425, 17.35], [2.878, 8.145, 15.335], [9.054, 4.331, 17.266], [9.026, 0.398, 15.387], [5.8, 9.747, 18.035], [3.888, 1.99, 14.124], [10.104, 8.144, 13.487], [3.634, 7.483, 16.029], [-0.051, 6.286, 15.934], [9.268, 8.002, 17.721], [0.192, 9.728, 12.903], [5.016, 9.632, 16.114], [9.403, 1.119, 17.158], [7.279, 9.673, 19.262], [7.492, 4.761, 11.327], [-0.047, 0.726, 13.978], [1.405, 4.99, 11.894], [8.268, 4.315, 19.18], [3.462, 0.029, 16.137], [-0.174, 9.531, 15.85]]}, "run_times": ["melt and quench of 2 cells with the learned potential PET-MAD, 64 runs (165 atoms): 2,053 to 5,381 s each on 4 vCPUs (AMD EPYC, Intel Xeon).", "r²SCAN relaxation, 126 runs (165 atoms): 139 to 1,157 s each on 16 vCPUs (AMD EPYC, Intel Xeon).", "HSE06 single point, 4 runs (165 atoms): 400 to 751 s each on 16 vCPUs (AMD EPYC, Intel Xeon)."]}